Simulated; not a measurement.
{"material": "amorphous SiO₂/largely crystalline HfO₂ with an oxide layer of 50% Dy and 50% Y", "family": "dipole layers between amorphous silica and largely crystalline hafnia", "design": {"dopant": "Dy", "codopant": "Y", "share": 50}, "added_cations_1e14_per_cm2": {"Dy": 3.63, "Y": 3.63}, "method": "Learned potentials made this structure. NEP89 quenched the two films, and PET-MAD relaxed them, and then, with every mass set to 25 u, melted the middle of the stack at 5000 K, held it at 3200 K for 4.5 ps, cooled it to 1400 K in 9 ps and then to 100 K, and relaxed it. r²SCAN in our DFT code at 500 eV (PAW, Γ point, dipole correction) then relaxed it for up to 12 steps, towards 0.12 eV/Å. Atoms tagged 0 stayed where the potentials put them, and those tagged 2 moved as one body. The undoped stacks' and crystalline oxides' values were calculated beforehand in our DFT code, with the same PAW files. A threshold shift is the vacuum step of a blank, which is the same stack with a layer of HfO₂, less this stack's. The learned potential is poor for open 4f shells, so it melted Y in place of Dy, and only the DFT relaxation tells the two apart. There Dy is trivalent, with its 4f electrons held in the core, so their levels are left out of the gap.", "check_against_measurements": "This method missed its check: for six elements, differences between mean shifts were 0.32 V off, where 0.25 was allowed and predicting no change gives 0.44. That supports a large change's direction, and not its size. The other quantities are unchecked. Measured with Dy alone, in other stacks: about −0.25 V from a 1 nm cap, of which an unknown share reached the interface (Van Elshocht et al., Journal of Vacuum Science and Technology B 27, 209, 2009). Measured with Y alone, in other stacks: −0.14 V for 0.1 nm of its oxide, and −0.22 V for 0.7 nm (Zheng et al., IEEE Transactions on Electron Devices, 2022).", "limits": "There is no silicon channel, gate metal or fixed charge, and the layer was put at the interface by hand. The potentials have no explicit long-range electrostatics. PET-MAD's energies favour large dipoles more than r²SCAN's do, so it probably exaggerates differences between layers. The slab's free faces can set its gap. The melt's height is fixed by an assumed volume for each oxide, which the added thickness mostly repeats.", "note": "This is one small glass. Its step scatters from glass to glass by 0.6 to 1.2 V, depending on the layer, so only the mean of many is a prediction. A state's shares are as our DFT code divides it among the atoms, and another division would give other shares.", "caution": "Some of these results are doubtful; see the notes after them.", "zero_of_the_shifts": "The blank only adds HfO₂ to HfO₂, which should shift nothing, yet its vacuum step lies 0.26 ± 0.05 V from that of the stack with no layer, for an unknown cause. So the zero of these shifts is unsure by about that much, and those from the blank were mostly more negative than the measured ones.", "threshold_shift_of_all_cells_V": {"mean": -0.301, "standard_error": 0.07, "cells": 128, "mean_from_the_stack_with_no_layer": -0.036}, "r2SCAN": {"vacuum_step_hafnia_less_silica_eV": -1.677, "slab_gap_eV": 4.28, "highest_filled_state_shares": {"O": 0.94, "Si": 0.0, "Hf": 0.03, "Dy": 0.01, "Y": 0.02}, "lowest_empty_state_shares": {"O": 0.4, "Si": 0.0, "Hf": 0.59, "Dy": 0.01, "Y": 0.0}, "threshold_shift_V": 0.215, "largest_force_left_eV_per_angstrom": 0.207, "dopants": {"Dy": {"effective_coordination_number": 5.82, "oxygen_bond_angstrom": 2.285, "share_of_its_oxygens_on_Si": 0.26, "share_of_its_oxygens_on_Hf": 0.74}, "Y": {"effective_coordination_number": 5.14, "oxygen_bond_angstrom": 2.249, "share_of_its_oxygens_on_Si": 0.59, "share_of_its_oxygens_on_Hf": 0.41}}, "Si_O_Si_bridges": 43, "oxygens_on_one_Si": 10, "O_O_bonds": 0}, "structure_from_the_learned_potentials": {"cell_angstrom": [10.5, 10.5, 29.0], "elements": "O Si O O O O O O O O O O O Si Si Si O O Si Si O O O O Si Si O Si Si O Si O Si O O O O Si O Si Si O O O Si O O O O O Si O O O O O O O Si O Si O Si O O Si Si Si Si O O O Hf O O Hf Hf O O O O O O O O O O O O Hf O O O Hf O Hf O O O O O O Hf O Hf O O Hf Hf Hf O O Hf O O O Hf Hf O O O O Hf O Hf Hf O Hf O Hf O Hf O O Hf Hf O O O Hf O O O Hf Dy O O O Y O O Dy Dy Y O O O O Y O O O Dy Y", "tags": "01100111000100001100110111110001100100111000001010010110000111100011001111121122222111212221111211212221112211212222112211212122112221122211121211111111111111111111", "positions_angstrom": [[9.02, 7.674, 5.977], [6.168, 9.618, 14.584], [3.226, 6.83, 10.773], [6.569, 7.898, 8.587], [5.704, 0.952, 7.629], [1.823, 9.108, 12.752], [6.039, 7.994, 14.811], [2.719, 1.904, 9.298], [7.184, 9.766, 6.039], [5.627, 4.313, 5.411], [6.888, 3.154, 7.296], [8.974, 5.91, 11.861], [9.786, 10.264, 5.937], [10.114, 6.482, 6.315], [3.222, 9.884, 6.257], [6.782, 3.162, 5.668], [7.633, 9.885, 15.28], [0.661, 6.743, 10.49], [4.653, 4.762, 6.677], [9.652, 3.538, 5.952], [5.557, 5.86, 10.168], [9.465, 4.172, 10.026], [3.261, 10.345, 7.809], [5.955, 2.519, 9.685], [4.707, 6.515, 11.382], [2.072, 6.313, 9.728], [1.922, 10.078, 10.256], [9.787, 7.194, 11.244], [9.175, 4.836, 8.574], [6.327, 1.685, 5.177], [5.993, 0.391, 6.105], [6.87, 9.741, 10.347], [2.667, 10.115, 11.736], [0.166, 2.249, 5.81], [3.303, 5.57, 6.252], [9.924, 8.183, 12.54], [5.41, 5.811, 7.643], [2.508, 6.942, 6.669], [4.251, 9.902, 11.38], [5.609, 3.182, 11.124], [7.752, 8.779, 9.316], [2.224, 7.022, 8.262], [3.272, 8.268, 6.177], [9.987, 6.098, 7.907], [8.67, 9.215, 6.468], [1.891, 0.118, 5.636], [8.758, 7.914, 10.234], [4.352, 3.371, 7.513], [5.617, 2.346, 12.531], [10.084, 5.055, 5.505], [0.534, 0.724, 6.339], [9.122, 3.358, 12.588], [1.067, 7.062, 5.958], [1.37, 3.147, 11.153], [4.7, 5.689, 12.757], [8.748, 9.251, 8.089], [8.274, 3.358, 5.096], [9.363, 3.619, 7.535], [5.638, 2.512, 8.102], [4.045, 3.607, 10.924], [5.792, 9.405, 11.556], [5.624, 7.818, 11.698], [8.655, 4.374, 11.416], [4.597, 10.316, 5.537], [0.81, 0.624, 7.969], [6.348, 6.304, 8.843], [2.59, 3.303, 10.167], [0.323, 9.216, 13.487], [2.168, 0.381, 8.859], [7.698, 5.417, 8.838], [6.367, 9.951, 12.975], [2.266, 4.73, 9.388], [8.766, 4.609, 16.316], [8.308, 2.668, 15.593], [3.821, 9.088, 20.226], [2.059, 0.757, 23.472], [0.662, 2.201, 18.652], [3.868, 6.324, 20.177], [3.808, 7.156, 23.903], [3.808, 9.963, 23.844], [7.306, 9.965, 23.852], [7.309, 1.906, 23.902], [3.808, 4.713, 23.849], [7.388, 0.802, 20.114], [7.278, 3.539, 20.31], [5.97, 3.7, 18.128], [9.048, 4.76, 21.896], [3.22, 5.026, 15.774], [9.057, 7.481, 22.088], [9.057, 0.759, 23.474], [5.556, 10.008, 21.89], [5.605, 1.014, 18.372], [7.489, 5.415, 14.858], [3.781, 7.499, 18.574], [0.284, 8.759, 20.125], [2.058, 6.008, 23.476], [7.407, 8.827, 20.165], [5.379, 3.686, 15.163], [9.047, 10.009, 21.89], [2.116, 6.426, 18.229], [7.306, 4.716, 23.857], [5.557, 4.76, 21.895], [5.559, 0.758, 23.475], [4.802, 5.857, 17.8], [5.486, 5.018, 19.748], [9.488, 9.422, 17.785], [3.808, 1.904, 23.902], [0.309, 3.344, 22.376], [9.085, 10.15, 19.664], [2.066, 5.0, 19.72], [2.056, 4.755, 21.893], [0.438, 3.564, 20.177], [3.81, 8.594, 22.373], [2.059, 2.229, 22.084], [5.558, 7.481, 22.09], [2.055, 10.004, 21.889], [1.912, 9.997, 19.81], [1.606, 3.695, 15.913], [0.306, 9.963, 23.841], [0.309, 7.156, 23.902], [0.552, 2.015, 16.589], [2.404, 1.097, 18.71], [0.309, 8.593, 22.372], [9.053, 1.358, 18.241], [7.308, 3.349, 22.379], [8.85, 5.099, 19.863], [7.31, 7.157, 23.904], [3.809, 3.345, 22.376], [0.278, 0.772, 20.041], [5.819, 9.931, 19.745], [0.31, 1.904, 23.901], [9.057, 6.01, 23.479], [5.56, 2.231, 22.09], [7.193, 6.088, 19.728], [7.285, 2.261, 18.756], [5.559, 6.009, 23.48], [9.058, 2.233, 22.088], [0.307, 4.714, 23.847], [2.321, 9.006, 18.027], [4.365, 3.847, 16.955], [3.778, 3.775, 20.17], [2.058, 7.478, 22.086], [0.042, 6.063, 19.608], [7.308, 8.598, 22.376], [3.92, 0.201, 17.205], [7.0, 4.102, 11.473], [8.809, 3.924, 18.205], [9.008, 6.6, 16.87], [8.409, 7.661, 15.137], [2.037, 3.771, 18.02], [10.446, 8.675, 14.992], [0.244, 7.59, 18.036], [5.11, 5.957, 14.781], [0.594, 2.205, 12.784], [5.151, 8.946, 18.035], [10.332, 0.266, 13.57], [4.911, 0.035, 15.093], [2.605, 1.015, 12.52], [3.953, 1.956, 14.024], [0.018, 4.739, 15.528], [3.463, 2.183, 16.263], [2.019, 3.001, 14.132], [9.403, 0.531, 16.106], [7.203, 3.319, 13.874]]}, "structure_after_r2SCAN": {"cell_angstrom": [10.5, 10.5, 29.0], "elements": "O Si O O O O O O O O O O O Si Si Si O O Si Si O O O O Si Si O Si Si O Si O Si O O O O Si O Si Si O O O Si O O O O O Si O O O O O O O Si O Si O Si O O Si Si Si Si O O O Hf O O Hf Hf O O O O O O O O O O O O Hf O O O Hf O Hf O O O O O O Hf O Hf O O Hf Hf Hf O O Hf O O O Hf Hf O O O O Hf O Hf Hf O Hf O Hf O Hf O O Hf Hf O O O Hf O O O Hf Dy O O O Y O O Dy Dy Y O O O O Y O O O Dy Y", "tags": "01100111000100001100110111110001100100111000001010010110000111100011001111121122222111212221111211212221112211212222112211212122112221122211121211111111111111111111", "positions_angstrom": [[9.02, 7.674, 5.977], [6.37, 9.746, 14.38], [3.269, 6.898, 10.771], [6.569, 7.898, 8.587], [5.704, 0.952, 7.629], [1.983, 9.113, 12.79], [6.285, 8.16, 14.787], [2.799, 1.884, 9.277], [7.184, 9.766, 6.039], [5.627, 4.313, 5.411], [6.888, 3.154, 7.296], [9.077, 5.953, 11.863], [9.786, 10.264, 5.937], [10.114, 6.482, 6.315], [3.222, 9.884, 6.257], [6.782, 3.162, 5.668], [7.756, 10.178, 15.137], [0.706, 6.696, 10.432], [4.653, 4.762, 6.677], [9.652, 3.538, 5.952], [5.541, 5.819, 10.152], [9.497, 4.193, 10.018], [3.261, 10.345, 7.809], [6.009, 2.576, 9.656], [4.754, 6.558, 11.369], [2.146, 6.317, 9.73], [1.966, 10.059, 10.25], [9.853, 7.215, 11.18], [9.175, 4.836, 8.574], [6.327, 1.685, 5.177], [5.993, 0.391, 6.105], [6.916, 9.813, 10.222], [2.744, 10.122, 11.714], [0.166, 2.249, 5.81], [3.303, 5.57, 6.252], [10.097, 8.311, 12.329], [5.41, 5.811, 7.643], [2.508, 6.942, 6.669], [4.337, 9.974, 11.375], [5.721, 3.22, 11.096], [7.77, 8.764, 9.29], [2.224, 7.022, 8.262], [3.272, 8.268, 6.177], [9.987, 6.098, 7.907], [8.67, 9.215, 6.468], [1.891, 0.118, 5.636], [8.757, 7.874, 10.197], [4.352, 3.371, 7.513], [5.876, 2.269, 12.41], [10.084, 5.055, 5.505], [0.534, 0.724, 6.339], [9.216, 3.398, 12.575], [1.067, 7.062, 5.958], [1.33, 3.118, 10.975], [4.787, 5.77, 12.75], [8.748, 9.251, 8.089], [8.274, 3.358, 5.096], [9.363, 3.619, 7.535], [5.638, 2.512, 8.102], [4.088, 3.483, 11.044], [5.878, 9.448, 11.444], [5.693, 7.866, 11.563], [8.733, 4.434, 11.422], [4.597, 10.316, 5.537], [0.81, 0.624, 7.969], [6.348, 6.304, 8.843], [2.666, 3.278, 10.151], [0.43, 9.194, 13.406], [2.168, 0.381, 8.859], [7.698, 5.417, 8.838], [6.615, 9.958, 12.785], [2.458, 4.744, 9.415], [9.113, 4.712, 15.994], [8.424, 2.7, 15.599], [4.221, 9.314, 19.689], [2.486, 0.907, 22.923], [0.865, 2.401, 18.162], [4.337, 6.529, 19.693], [4.235, 7.306, 23.354], [4.235, 10.113, 23.295], [7.734, 10.115, 23.303], [7.737, 2.056, 23.353], [4.235, 4.863, 23.3], [7.761, 1.005, 19.535], [7.7, 3.722, 19.732], [6.476, 3.987, 17.543], [9.475, 4.91, 21.347], [3.532, 5.11, 15.621], [9.484, 7.631, 21.539], [9.484, 0.909, 22.925], [5.984, 10.158, 21.341], [5.877, 1.309, 17.89], [7.677, 5.516, 14.867], [4.221, 7.692, 18.101], [0.676, 8.933, 19.559], [2.486, 6.158, 22.927], [7.762, 9.02, 19.664], [5.55, 3.723, 14.952], [9.474, 10.159, 21.341], [2.579, 6.603, 17.733], [7.733, 4.866, 23.308], [5.984, 4.91, 21.346], [5.986, 0.908, 22.927], [5.316, 6.164, 17.277], [6.02, 5.269, 19.191], [9.522, 9.328, 17.304], [4.235, 2.054, 23.353], [0.736, 3.494, 21.827], [9.418, 10.281, 19.169], [2.444, 5.195, 19.212], [2.483, 4.905, 21.345], [0.844, 3.733, 19.729], [4.237, 8.744, 21.824], [2.486, 2.379, 21.535], [5.985, 7.631, 21.542], [2.483, 10.154, 21.34], [2.28, 10.226, 19.292], [1.875, 3.93, 15.475], [0.733, 10.113, 23.293], [0.736, 7.306, 23.353], [0.788, 2.23, 16.056], [2.697, 1.323, 18.224], [0.736, 8.743, 21.823], [9.46, 1.355, 17.768], [7.735, 3.499, 21.83], [9.351, 5.299, 19.294], [7.737, 7.307, 23.355], [4.236, 3.495, 21.827], [0.618, 0.934, 19.561], [6.196, 10.174, 19.222], [0.737, 2.054, 23.352], [9.484, 6.16, 22.93], [5.988, 2.381, 21.541], [7.69, 6.307, 19.287], [7.694, 2.452, 18.121], [5.986, 6.159, 22.931], [9.485, 2.383, 21.539], [0.734, 4.864, 23.298], [2.698, 9.203, 17.526], [4.528, 3.855, 16.86], [4.263, 3.986, 19.22], [2.485, 7.628, 21.537], [0.588, 6.258, 19.256], [7.735, 8.748, 21.827], [4.203, 0.369, 16.772], [7.078, 4.179, 11.463], [9.469, 3.87, 17.838], [9.38, 6.458, 17.042], [8.406, 8.018, 15.768], [2.218, 3.953, 17.576], [10.496, 8.658, 14.902], [0.712, 7.731, 17.62], [5.429, 6.038, 14.769], [0.697, 2.257, 12.684], [5.612, 9.153, 17.548], [10.484, 0.274, 13.508], [5.074, 0.178, 14.74], [2.63, 1.046, 12.441], [4.093, 2.139, 13.71], [0.264, 4.959, 15.058], [3.619, 2.321, 15.901], [2.264, 3.312, 13.688], [9.679, 0.635, 15.669], [7.3, 3.285, 13.834]]}, "notes_on_the_results": {"known_limit": "Where our DFT code holds a lanthanide's 4f shell in the core, it uses pslibrary's PAW files with an added f projector. That projector was set by agreement with VASP, so a repeat in VASP isn't wholly independent. "}, "run_times": ["melt and quench of 2 cells with the learned potential PET-MAD, 64 runs (164 atoms): 2,441 to 5,552 s each on 4 vCPUs (AMD EPYC, Intel Xeon).", "r²SCAN relaxation in our DFT code, 128 runs (164 atoms): 108 to 2,228 s each on 16 vCPUs (AMD EPYC, Intel Xeon).", "HSE06 single point in our DFT code, 4 runs (164 atoms): 458 to 1,429 s each on 16 vCPUs (AMD EPYC, Intel Xeon)."]}